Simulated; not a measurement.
{"formula": "Ba5SnTe6", "space_group": "C2/m", "property": "point defect", "of": {"defect": "N on Te's site", "site": ["Te", "4i", 0.2618, 0, 0.7429]}, "method": {"name": "r²SCAN+rVV10 supercell at one k-point, searched from several starting structures in PBEsol, corrected for its size, and set against HSE06's band edges", "program": "VASP 6.6.1, with our DFT code for the band edges and the permittivity, and pydefect 0.10.1 for the correction", "known_error": "Twenty-four acceptors' levels were 0.26 eV from measured ones on average, and mostly too deep, and localised holes were up to 0.8 eV too deep; formation energies were 0.5 eV off for Schottky and Frenkel pairs, nearly all in halides, and a like calculation of neutral oxygen vacancies was 0.8 eV off."}, "notes": ["Charges from +3 to −1 were calculated, in a supercell of 48 atoms whose images lie 12.9 Å apart. There, at one mean-value k-point, away from Γ, VASP relaxed 18 defect structures with PBEsol, and then, with r²SCAN+rVV10, the best at each charge that the defect held. A relaxation stops, often at its first step in the second functional, once it is predicted to gain under 4 meV more in the first or 8 meV in the second, and that gain is counted. One that runs out of steps may have up to 50 meV left. The size correction (after Kumagai and Oba) uses a static permittivity of 24 to 33 by axis. Of two sites it is on the one that is lowest at a charge of −1, by 0.03 eV in PBEsol. Its other charges were started only there, and on another site its levels may differ.", "N₂ is taken as no richer than at 1000 K and 1 bar, and all else is at 0 K.", "The remaining notes are on the crystal's structure and ground state.", "The gap in r²SCAN+rVV10 is typically 20 to 30% too narrow, by our tests.", "With spin–orbit coupling a gap in r²SCAN+rVV10 is usually too narrow, so it needn't be nearer the real one than the gap without."], "caution": "Some of these results are doubtful; see the notes after them.", "structure": {"cell": {"a": 8.472, "b": 14.67, "c": 8.472, "beta": 109.51}, "sites": [["Ba", "2a", 0, 0, 0], ["Ba", "4g", 0, 0.3315, 0], ["Ba", "4h", 0, 0.1661, 0.5], ["Sn", "2d", 0, 0.5, 0.5], ["Te", "4i", 0.2618, 0, 0.7429], ["Te", "8j", 0.2403, 0.34, 0.7414]], "relaxed_in": "r²SCAN+rVV10", "starting_structure": "a calculated one from the Alexandria database"}, "values": {"host_band_gap_eV": 2.3, "stable_charges": [3, 0, -1], "further_charges_may_be_stable": true, "transition_levels": [{"charges": "+3/0", "above_valence_band_eV": 0.44, "below_conduction_band_eV": 1.86}, {"charges": "0/-1", "above_valence_band_eV": 0.74, "below_conduction_band_eV": 1.56, "kind": "hole localised at the defect"}], "formation_energy_with_fermi_level_at_valence_band_top_eV": {"+3": 3.17, "+2": 3.61, "+1": 4.16, "0": 4.48, "-1": 5.22}, "formation_energy_with_fermi_level_in_mid_gap_eV": 4.08, "growth_for_these_energies": {"favours_the_defect": "most", "chemical_potentials_from_elements_at_0_K_eV": {"N": -1.03, "Te": -0.57}, "in_equilibrium_with": ["the phases into which the crystal would decompose, in its place", "N₂ gas at 1000 K and 1 bar", "elemental Sn", "solid SnTe from the Materials Project"]}, "unpaired_electrons": {"+3": 0, "0": 1, "-1": 0}}, "ground_state": {"method": "r²SCAN+rVV10", "program": "our DFT code", "energy_above_hull_meV_per_atom": 37, "magnetic_order": "none"}, "notes_on_the_results": {"notes": ["Aligned by the mean electrostatic potential, HSE06's valence-band top lies 0.21 eV below r²SCAN+rVV10's, and its conduction-band bottom 0.16 eV above r²SCAN+rVV10's, whose gap is 1.93 eV with the supercell's settings. These values leave out spin–orbit coupling, which narrows the ground state's gap by 0.13 eV. Unless it is said below, a deep level stays put while those edges move, so its depth changes by that edge's shift.", "The level (+3/0) takes more than one electron at once (negative U), and there the charge +2 lies 0.00 eV higher and +1 lies 0.11 eV higher. At the level (0/−1) the hole is localised on and around one Sn (one with 1 N and 2 Te neighbours). Its energy is taken from the orbital that it empties, in the distorted cell with that orbital filled, since r²SCAN would spread it out, and moves with the valence-band top from r²SCAN to HSE06. In our tests holes that spread this far over their neighbours came out 0.2 to 0.3 eV too deep in a cell of the usual size.", "At a charge of −1, it has 1 Sn at 2.06 Å and 3 Ba at 2.80 to 2.83 Å, where Te had 1 Sn at 3.33 Å and 5 Ba at 3.46 to 3.59 Å (of which 2 Ba are now 4.02 Å away), and lies 0.7 Å off the site, and one Sn atom has moved 1.5 Å towards the defect's site. At a charge of +3, it has 1 Te at 2.08 Å, 1 Sn at 2.11 Å and 1 Ba at 3.00 Å, where Te had 1 Sn at 3.33 Å and 5 Ba at 3.46 to 3.59 Å (of which 4 Ba are now 4.28 to 6.81 Å away), and lies 3.2 Å off the site. At a charge of 0 the defect has the localised hole. 35% of its orbital is on one Sn, with 24% on one N and 19% in all on two Te nearby. The Sn's bond to N, of 2.06 Å, shortens by 0.03 Å, and its 2 bonds to Te, of 3.44 Å, shorten by 0.30 Å. The Sn moves 0.29 Å relative to those neighbours.", "At a charge of +1 it or the atoms near it can rearrange, but the best such structure that was found misses being stable by 0.11 eV where it comes nearest: it has 1 Te at 2.10 Å, 1 Sn at 2.13 Å and 1 Ba at 2.78 Å, where Te had 1 Sn at 3.33 Å and 5 Ba at 3.46 to 3.59 Å (of which 4 Ba are now 4.48 to 6.80 Å away), and lies 3.4 Å off the site.", "These energies put the crystal 37 meV per atom above its competing phases of other formulas, so it is taken as level with them, which narrows the chemical potentials' range or fixes them.", "The following capture's numbers are only for information, and aren't settled, since the carrier is loosely trapped, and in GaN such a one's emission came out 0.8 eV too low. At a charge of 0 the defect can capture an electron from the conduction-band bottom, which frees 1.56 eV. The atoms then move, by 5.0 amu^½ Å in mass-weighted distance, and give 0.43 eV to phonons, so the emission peaks at 1.13 eV. Of that relaxation, 0.15 eV is the correction for the cell's size, mostly for the ions' polarisation beyond it. The motion and its forces are only those within the cell. By the forces that set off that motion, the phonons' mean energy is 25 meV, and so the Huang–Rhys factor is 17. That makes the band 0.24 eV wide at half its height in the cold, and 0.36 eV at 300 K. The two states' parabolas cross 0.75 eV up, which is the classical barrier to capture without light. Any error in HSE06's gap passes into these energies.", "By this method a hole also traps itself in the perfect crystal, by perhaps 0.27 eV, so no more than the rest of its depth binds it to the defect.", "At a charge of +3 it has moved so far that it is really an interstitial beside a vacancy. Only the nearest neighbours are listed, so longer bonds may be left out."]}, "run_times": {"this_property": ["Our DFT code, r²SCAN single point, 2 runs (12 atoms): 12 s (3×3×3 k-mesh) and 26 s (84 k-points) on 4 vCPUs (AMD EPYC).", "Our DFT code, r²SCAN single point with band energies, 2 runs (12 atoms, 3×3×3 k-mesh): 12 s (bands at 37 k-points) and 16 s (bands at 52 k-points) on 16 vCPUs (AMD EPYC).", "Our DFT code, r²SCAN single point with band energies (12 atoms, 3×3×3 k-mesh, bands at 10 k-points): 16 s on 4 vCPUs (AMD EPYC).", "Our DFT code, HSE06 single point with band energies, 2 runs (12 atoms, 3×3×3 k-mesh): 2.9 min (bands at 1 k-point) and 3.9 min (bands at 4 k-points) on 16 vCPUs (AMD EPYC).", "Our DFT code, r²SCAN single point with band energies (12 atoms, 36 k-points, bands at 4 k-points): 23 s on 4 vCPUs (AMD EPYC).", "Our DFT code, r²SCAN DFPT Γ-point phonons, permittivity and Born charges with their ground state (12 atoms, 32 k-points, further k-points of its own for the field's response): 67 s on 16 vCPUs (AMD EPYC).", "Our DFT code, r²SCAN DFPT Γ-point phonons with their ground state (12 atoms, 5×5×5 k-mesh): 1.8 min on 16 vCPUs (AMD EPYC).", "pydefect, finite-size charge corrections, 24 runs: 2 to 3 s each on 4 vCPUs (Intel Xeon), summing to 50 s.", "Its runs, timed or not, include those on the perfect crystal, and any on an element, but not those behind its hull of competing phases."]}}